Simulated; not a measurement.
{"formula": "ZnSc2O4", "space_group": "Fd-3m", "property": "point defect", "of": {"defect": "Co on Zn's site"}, "method": {"name": "HSE06 supercell at one k-point, with the atoms held where r²SCAN left them after a search in PBEsol, and corrected for its size", "program": "VASP 6.6.1, with our DFT code for the band gap and the permittivities, and pydefect 0.10.1 for the correction", "known_error": "Twelve levels of V to Ni in five semiconductors, none an oxide or halide, lay 0.2 eV too near the valence band on average and up to 0.75."}, "notes": ["VASP then ran HSE06 on five of the defect's structures and on the perfect cell, with the atoms held. Those are the states that were stable in r²SCAN or might become so, with any other spin that lay lowest in PBEsol but that neither of the two could hold, and the hybrid hasn't tested any other charge. The valence-band top is the perfect cell's highest level, moved by r²SCAN's step from its k-point to the true top, and the gap of 4.9 eV is HSE06's by our DFT code.", "Only the nearest neighbours are listed, so longer bonds may be left out.", "The remaining notes are on the crystal's structure and ground state.", "The gap in r²SCAN is typically 20 to 30% too narrow, by our tests."], "caution": "Some of these results are doubtful; see the notes after them.", "structure": {"origin_choice": 2, "cell": {"a": 8.727}, "sites": [["Zn", "8a", 0.125, 0.125, 0.125], ["Sc", "16d", 0.5, 0.5, 0.5], ["O", "32e", 0.2587, 0.2587, 0.2587]], "relaxed_in": "r²SCAN", "starting_structure": "a calculated one from the Open Quantum Materials Database"}, "values": {"host_band_gap_eV": 4.88, "stable_charges": [2, 1, 0], "transition_levels": [{"charges": "+2/+1", "above_valence_band_eV": 0.16, "below_conduction_band_eV": 4.72}, {"charges": "+1/0", "above_valence_band_eV": 1.32, "below_conduction_band_eV": 3.56}]}, "ground_state": {"method": "r²SCAN", "program": "our DFT code", "energy_above_hull_meV_per_atom": 41, "magnetic_order": "none"}, "notes_on_the_results": {"notes": ["Charges from +3 to −1 were calculated, in a supercell of 84 atoms whose images lie 10.7 Å apart. There, at one mean-value k-point, away from Γ, VASP relaxed 25 defect structures with PBEsol, and then, with r²SCAN, the best at each charge that the defect held. A relaxation stops, often at its first step in the second functional, once it is predicted to gain under 4 meV more in the first or 8 meV in the second, and that gain is counted. One that runs out of steps may have up to 50 meV left. The size correction (after Kumagai and Oba) uses a static permittivity of 15.5.", "As the Fermi level rises through the gap, the defect's charge goes from +2 to +1, then 0. (+2/+1) lies 0.16 eV above the valence-band top and 4.72 eV below the conduction-band bottom. (+1/0) lies 1.32 eV above the valence-band top and 3.56 eV below the conduction-band bottom. No negative state was found to be stable in the gap.", "Counting from the valence-band top, the study from r²SCAN's energies, in the same gap, has (+2/+1) at 0.99 eV; (+1/0) at 1.78 eV; (0/−1) at 4.78 eV.", "At a charge of +1, with four unpaired electrons and 81% of the atoms' spin on one Co, it has 4 O at 1.91 Å, where Zn had 4 O at 2.02 Å. At a charge of 0, with three unpaired electrons and 94% of the atoms' spin on one Co, it has 4 O at 2.02 Å, where Zn had 4 O at 2.02 Å. At a charge of +2, with five unpaired electrons and 68% of the atoms' spin on one Co, it has 4 O at 1.85 Å, where Zn had 4 O at 2.02 Å.", "In HSE06 some of the charge is in a band at a charge of +3, so that state is left out.", "At a charge of +2, HSE06 leaves a force of 0.8 eV/Å, net of any in the perfect cell, on an atom, so that state might gain up to some tenths of an eV by relaxing.", "At a charge of +3 at least one starting structure didn't settle, or rearranged the whole cell, and is left out. Where Co has a partly filled d or f shell, its levels are less sure, since its structures and spins come from semilocal functionals, and a hybrid too can misplace such a shell. That near the valence-band top, and at so high a charge, (+2/+1) may not lie in the gap at all, given the error of the correction for the cell's size.", "HSE06 often makes so wide a gap too narrow, by a few tenths of an eV or, in the widest, by over 2 eV, so levels may lie further from one edge or both than is given, and one just inside the true gap may be missed."]}, "run_times": {"this_property": ["Our DFT code, r²SCAN single point (14 atoms, 4×4×4 k-mesh): 3 s on 4 vCPUs (AMD EPYC 9R45).", "Our DFT code, HSE06 single point (14 atoms, 3×3×3 k-mesh): 9 s on 16 vCPUs (AMD EPYC).", "Our DFT code, r²SCAN single point with band energies (14 atoms, 5×5×5 k-mesh, bands at 4 k-points): 6 s on 4 vCPUs (Intel Xeon Platinum 8375C).", "Our DFT code, r²SCAN DFPT Γ-point phonons, permittivity and Born charges with their ground state (14 atoms, 4×4×4 k-mesh, further k-points of its own for the field's response): 87 s on 4 vCPUs (Intel Xeon Platinum 8375C).", "pydefect, finite-size charge corrections, 30 runs: 2 to 3 s each on 4 vCPUs (AMD EPYC), summing to 70 s.", "Its runs, timed or not, include those on the perfect crystal, and the semilocal search for the defect's structures."]}}